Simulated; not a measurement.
{"formula": "TiIr", "space_group": "Amm2", "property": "relaxed structure and formation energy", "method": {"name": "r²SCAN", "program": "dft", "known_error": "On alloys and other crystals with few anions or none in our tests, it missed measured formation enthalpies by 0.05 eV per atom and volumes by 1.5% on average. Its competing phases and elements may have used any of our builds. Put on one zero, their energies agreed within 0.13 meV per atom in nine of ten, but about one magnetic run in fifty ended in another state."}, "notes": ["A learned potential took the relaxation's first steps, and DFT finished it. No distortion of lower symmetry was looked for, except any that an order of spins or orbitals brings, so the crystal may be unstable against one.", "The values with spin–orbit coupling rest on a further run, with no atom moved. All the others leave it out.", "The hull is built from a list of measured and predicted phases of these elements, in the same method. Most of those were relaxed by a learned potential and then loosely by DFT, which in a few left the potential's cell as it was.", "In our tests the cohesive energies of 22 transition metals missed by 0.4 eV per atom on average, and a compound carries its elements' errors in proportion.", "The states at the Fermi level are averaged over about 0.1 eV.", "A label such as Ti1 counts that element's sites, in the structure's order.", "The formation energy is relative to ω-Ti (lower in r²SCAN than its usual form) and fcc Ir."], "caution": "Some of these results are doubtful; see the notes after them.", "structure": {"cell": {"a": 2.904, "b": 13.363, "c": 4.621}, "sites": [["Ti", "2a", 0, 0, 0], ["Ti", "4d", 0, 0.1623, 0.4233], ["Ir", "2b", 0.5, 0, 0.5352], ["Ir", "4e", 0.5, 0.1728, 0.9205]], "relaxed_in": "r²SCAN", "before_relaxation": {"source": "a calculated one from the Alexandria database", "space_group": "Amm2", "cell": {"a": 2.91, "b": 13.46, "c": 4.643}, "sites": [["Ti", "2a", 0, 0, 0], ["Ti", "4d", 0, 0.1626, 0.4211], ["Ir", "2b", 0.5, 0, 0.5288], ["Ir", "4e", 0.5, 0.1724, 0.9195]]}}, "values": {"formation_energy_eV_per_atom": -0.924, "energy_above_hull_meV_per_atom": 33, "cohesive_energy_eV_per_atom": 6.83, "band_gap_eV": 0.0, "states_at_fermi_level_per_eV_per_atom": 0.83, "unenhanced_sommerfeld_coefficient_mJ_per_K2_per_mol_of_atoms": 1.97, "density_g_per_cm3": 13.34, "volume_Å3_per_atom": 14.94, "magnetic_order": "none", "formation_energy_with_spin_orbit_eV_per_atom": -0.919, "band_gap_with_spin_orbit_eV": 0.0, "states_at_fermi_level_with_spin_orbit_per_eV_per_atom": 0.83, "dimensions_of_bonding": 3, "is_polar": true, "nearest_neighbours_Å": {"Ti–Ir": 2.59}, "neighbours": {"Ti1": "8 Ir (2 at 2.59, 4 at 2.75 and 2 at 2.87 Å) and 6 Ti (2 at 2.90, 2 at 2.92 and 2 at 3.44 Å)", "Ti2": "8 Ir at 2.64 to 2.74 Å and 6 Ti (3 at 2.90 to 2.92 and 3 at 3.29 to 3.44 Å)", "Ir1": "8 Ti (2 at 2.59, 4 at 2.66 and 2 at 2.87 Å) and 4 Ir (2 at 2.90 and 2 at 2.92 Å) [anticuboctahedron]", "Ir2": "8 Ti at 2.64 to 2.75 Å and 5 Ir (2 at 2.90, 1 at 2.92 and 2 at 3.10 Å)"}, "lowest_mixture_of_other_formulas": [{"formula": "Ti4Ir3", "space_group": "P-1", "share_of_atoms": 0.5, "formation_energy_eV_per_atom": -0.859, "structure_is_from": "Alexandria"}, {"formula": "Ti3Ir4", "space_group": "P-1", "share_of_atoms": 0.5, "formation_energy_eV_per_atom": -0.93, "structure_is_by_analogy": true}], "energy_above_that_mixture_meV_per_atom": -29}, "measured": ["Measured on IrTi (phase not stated): band gap 0 eV (a metal, no gap).", "Measured on TiIr (P4/mmm): volume 14.74 Å³/atom (diffraction)."], "notes_on_the_results": {"notes": ["The crystal lies 33 meV per atom above another structure of this formula, one from OQMD in space group Cmmm. That structure has a formation energy of −0.957 eV per atom and 14.8 Å³ per atom, and is listed with 4 atoms in its primitive cell. On its own mesh of k-points, that structure's gap is zero in r²SCAN.", "Another structure of this formula, a measured one (COD 1523519) in space group P4/mmm, lies 9 meV per atom below the crystal.", "No lower state came from starting with parallel or opposed spins."]}, "run_times": {"relaxation_and_ground_state": ["The learned potential PET-MAD, first guess at the structure, which DFT may not use (6 atoms): 15 s on 4 vCPUs (AMD EPYC).", "r²SCAN single point, 17 runs: from 7 s (6 atoms, 360 k-points, light settings) to 65 s (12 atoms, 180 k-points, spin-polarised, light settings) on 4 vCPUs (Intel Xeon), summing to 7.0 min.", "r²SCAN single point, 2 runs (12 atoms, 192 k-points, spin-polarised, light settings): 17 to 34 s each on 16 vCPUs (Intel Xeon).", "r²SCAN relaxation (6 atoms, 432 k-points, 7 steps): 36 s on 4 vCPUs (Intel Xeon).", "r²SCAN relaxation (6 atoms, 1,008 k-points, 5 steps): 15 s on 16 vCPUs (Intel Xeon).", "r²SCAN single point with band energies (6 atoms, 480 k-points, bands at 374 k-points): 21 s on 16 vCPUs (Intel Xeon).", "r²SCAN single point with density of states (6 atoms, 256 k-points, 2,048-point k-mesh for the density of states): 27 s on 4 vCPUs (Intel Xeon).", "r²SCAN+SOC single point with density of states (6 atoms, 256 k-points, 2,048-point k-mesh for the density of states): 46 s on 16 vCPUs (Intel Xeon).", "Together these used 69 vCPU-minutes."]}}